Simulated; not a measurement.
{"formula": "Ba2Pt4In3Sb", "space_group": "P-4m2", "property": "Bader charges", "method": {"name": "r²SCAN, with Bader's analysis of the density", "program": "our DFT code", "known_error": "In our tests on over 100 crystals, our DFT code's and VASP's mean charges of an element differed by 0.01 e in the median, and by about 0.3 e at most, in perchlorates, where our DFT code's match a calculation with all the electrons."}, "notes": ["Sites are numbered by element in the order of the structure's list, and are given only where an element's atoms differ by 0.05 e or more.", "A Bader charge is not an oxidation state: in a salt it's usually smaller, and in an alloy it also counts how the atoms share the space.", "Our own script averages the atoms' charges, and gives any maximum of the density on a bond between two like atoms of a non-metal or metalloid to those atoms.", "Electrons between the atoms, as in an electride, count as an atom's unless the density has a maximum there.", "The values leave out spin–orbit coupling."], "structure": {"cell": {"a": 4.835, "c": 10.458}, "sites": [["Ba", "2g", 0, 0.5, 0.2394], ["Pt", "1a", 0, 0, 0], ["Pt", "1b", 0.5, 0.5, 0], ["Pt", "2g", 0, 0.5, 0.6192], ["In", "1c", 0.5, 0.5, 0.5], ["In", "2g", 0, 0.5, 0.8797], ["Sb", "1d", 0, 0, 0.5]], "relaxed_in": "r²SCAN", "starting_structure": "a calculated one from the Alexandria database"}, "values": {"mean_charges_e": {"Ba": 1.33, "Pt": -1.15, "In": 0.57, "Sb": 0.22}, "charges_of_unlike_sites_e": {"Pt1": -1.04, "Pt2": -1.04, "Pt3": -1.26}, "mean_basin_volumes_Å3": {"Ba": 25.7, "Pt": 27.3, "In": 19.8, "Sb": 24.1}}, "ground_state": {"method": "r²SCAN", "program": "our DFT code", "energy_above_hull_meV_per_atom": 23, "magnetic_order": "none"}, "run_times": {"this_property": ["Our DFT code, r²SCAN single point with Bader charges (10 atoms, 384 k-points): 45 s on 4 vCPUs (AMD EPYC)."]}}